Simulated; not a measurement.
{"formula": "ZnInGaTe4", "space_group": "I-4", "property": "effective masses", "method": {"name": "r²SCAN+rVV10 without spin–orbit coupling or phonons, as the bare bands' conductivity masses, averaged over each edge's carriers at 300 K", "program": "The DFT code and BoltzTraP2 26.3.1", "known_error": "In our tests against HSE06 with spin–orbit coupling, r²SCAN's mean masses were 8% off for the electrons of 12 semiconductors and 13% off for the holes of nine, which were mostly too light."}, "notes": ["A carrier's mass is the harmonic mean over directions.", "The distance to the next band is the least at one k-point, among the states within 0.1 eV of the edge.", "Spin–orbit coupling on its heavy atoms can change the masses markedly.", "Spin–orbit coupling splits a degenerate valence top, and can make the holes' density-of-states mass lighter.", "Coordinates of k are in the reciprocal axes of the conventional cell.", "The remaining notes are on the crystal's structure and ground state.", "The gap in r²SCAN+rVV10 is typically 20 to 30% too narrow, by our tests.", "With spin–orbit coupling a gap in r²SCAN+rVV10 is usually too narrow, so it needn't be nearer the real one than the gap without."], "structure": {"cell": {"a": 6.017, "c": 12.229}, "sites": [["Zn", "2a", 0, 0, 0], ["In", "2c", 0, 0.5, 0.25], ["Ga", "2b", 0, 0, 0.5], ["Te", "8g", 0.2199, 0.2763, 0.6276]], "relaxed_in": "r²SCAN+rVV10", "starting_structure": "a calculated one, made by putting other elements into a structure from the Materials Project or the Crystallography Open Database and relaxing it with the learned potential PET-OMat"}, "values": {"electron_mass_mₑ": 0.34, "electron_masses_by_direction_mₑ": {"in the ab plane": 0.3, "along c": 0.5}, "electron_density_of_states_mass_mₑ": 0.74, "effective_density_of_conduction_states_at_300_K_per_cm3": 1.6e+19, "conduction_bottom_at": "zone-boundary point k = (0, 0, 1)", "distance_to_the_next_conduction_band_eV": 0.07, "hole_mass_mₑ": 0.48, "hole_masses_by_direction_mₑ": {"in the ab plane": 0.44, "along c": 0.57}, "hole_density_of_states_mass_mₑ": 1.3, "effective_density_of_valence_states_at_300_K_per_cm3": 3.7e+19, "valence_top_at": "Γ", "distance_to_the_next_valence_band_eV": 0.0}, "ground_state": {"method": "r²SCAN+rVV10", "program": "dft", "energy_above_hull_meV_per_atom": 3, "magnetic_order": "none"}, "notes_on_the_results": {"notes": ["The conduction band comes within 0.02 eV of its bottom at Γ too.", "Two bands meet at the valence top."]}, "run_times": {"this_property": ["r²SCAN+rVV10 single point with band energies (7 atoms, 4×4×4 k-mesh, bands at 39 k-points): 16 s on 4 vCPUs (AMD EPYC).", "r²SCAN+rVV10 single point with band energies, 5 runs (7 atoms, 4×4×4 k-mesh): from 12 s (bands at 257 k-points) to 23 s (bands at 320 k-points) on 16 vCPUs (AMD EPYC), summing to 79 s.", "BoltzTraP2, band interpolation and Boltzmann transport (7 atoms, 5 bands, 759 irreducible k-points): 22 s on 4 vCPUs (Intel Xeon).", "Together these used 24 vCPU-minutes."]}}